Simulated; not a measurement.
{"formula": "VBSe3", "space_group": "R-3", "property": "band gap", "method": {"name": "HSE06, without phonons or spin–orbit coupling", "program": "dft", "known_error": "In our tests HSE06 left no gap in two magnets that are measured to have one of about 1 eV or more."}, "notes": ["The calculation keeps the crystal's symmetry, so it could miss a gap that needs orbitals or charges to order, or atoms to pair.", "The remaining notes are on the crystal's structure and ground state.", "Without a U, r²SCAN+rVV10 can turn an insulating sulfide or selenide with moments into a metal, as r²SCAN did GaV₄S₈ in our tests, though most such metals had no gap in HSE06 either.", "r²SCAN+rVV10 can give a metal moments that are too large, or that the real one lacks, and can choose the wrong order."], "caution": "The crystal's structure or ground state is in some doubt; see the notes after the results.", "structure": {"cell": {"a": 6.017, "c": 17.923}, "sites": [["V", "6c", 0, 0, 0.1669], ["B", "6c", 0, 0, 0.4522], ["Se", "18f", 0.0008, 0.323, 0.5834]], "relaxed_in": "r²SCAN+rVV10", "starting_structure": "a calculated one from the Alexandria database"}, "values": {"band_gap_eV": 0.0}, "ground_state": {"method": "r²SCAN+rVV10", "program": "dft", "energy_above_hull_meV_per_atom": 67, "band_gap_eV": 0.0, "magnetic_order": "ferromagnetic", "kind_of_order_is_decided_in_this_method": false}, "notes_on_the_results": {"notes": ["It isn't counted as a half-metal in HSE06: the minority spin has a gap of 1.69 eV, but the Fermi level lies at or beyond its lower edge.", "The remaining notes are on the crystal's structure and ground state.", "The magnetic order is undecided, since the lowest states are too close to rank with confidence."]}, "run_times": {"this_property": ["HSE06 single point with band energies, 2 runs (10 atoms, 98 k-points, bands at 11 k-points, spin-polarised): 72 to 83 s each on 16 vCPUs (AMD EPYC).", "PBEsol+U single point, 6 runs (10 atoms, 16 k-points, spin-polarised): 6 to 11 s each on 4 vCPUs (AMD EPYC), summing to 51 s.", "PBEsol+U search for the lowest filling of the orbitals (10 atoms, 16 k-points, spin-polarised, light settings): 28 s on 4 vCPUs (AMD EPYC).", "Together these used 47 vCPU-minutes."]}}